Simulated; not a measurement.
{"formula": "Fe3RhN", "space_group": "Pm-3m", "property": "plasma frequency and Fermi velocity", "method": {"name": "r²SCAN", "program": "The DFT code and BoltzTraP2 26.3.1", "known_error": "In our tests on 28 metals, its plasma frequencies missed the measured ones by 13% in the median and were mostly too high, most of all in the magnets Fe and FeSn, at 1.7 and 2.6 times the measured."}, "notes": ["BoltzTraP2 interpolated the bands from 330 irreducible k-points. The sums over the Fermi surface are at 300 K, without spin–orbit coupling. The plasma frequency is Drude's, unscreened. All electrons are taken to have one mean free path λ, which isn't calculated. Correlations that make electrons heavier are left out.", "These are the figures of the magnetic order that is given, and can change much with that order.", "The remaining notes are on the crystal's structure and ground state.", "r²SCAN can give a metal moments that are too large, or that the real one lacks, and can choose the wrong order."], "caution": "The crystal's structure or ground state is in some doubt; see the notes after the results.", "values": {"plasma_frequency_eV": 3.35, "rms_fermi_velocity_1e5_m_per_s": 2.82, "resistivity_times_mean_free_path_1e-16_ohm_m2": 14.2, "spin_polarisation_of_current_percent": -10}, "structure": {"cell": {"a": 3.837}, "sites": [["Fe", "3c", 0, 0.5, 0.5], ["Rh", "1a", 0, 0, 0], ["N", "1b", 0.5, 0.5, 0.5]], "relaxed_in": "r²SCAN", "starting_structure": "a calculated one from the Materials Project"}, "ground_state": {"method": "r²SCAN", "program": "dft", "energy_above_hull_meV_per_atom": 42, "magnetic_order": "ferromagnetic"}, "notes_on_the_results": {"notes": ["The mean plasma frequency is 2.25 eV for the majority spin and 2.48 eV for the minority spin, which add in squares. In these sums the two spins have 0.07 and 0.54 states per eV and atom, with root-mean-square velocities of 5.67 and 2.21 × 10⁵ m/s. With one relaxation time, the current's spin polarisation is 10%, in favour of the minority spin.", "The remaining notes are on the crystal's structure and ground state.", "The ground state leaves out spin–orbit coupling, which is strong on Rh, and can change or remove the moments, and with them the order and any gap."]}, "run_times": {"this_property": ["r²SCAN single point with band energies, 5 runs (5 atoms, 1,458 k-points, spin-polarised): from 8 s (bands at 60 k-points) to 22 s (bands at 320 k-points) on 4 vCPUs (AMD EPYC), summing to 75 s.", "BoltzTraP2, band interpolation and Boltzmann transport, 3 runs (5 atoms): from 8 s (6 bands, 60 irreducible k-points) to 10 s (8 bands, 330 irreducible k-points) on 4 vCPUs (Intel Xeon), summing to 27 s.", "Together these used 6.8 vCPU-minutes."]}}